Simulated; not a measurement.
{"reaction": "[Cr(NH₂OH)(H₂O)₅]³⁺ + NH₂OH ⇌ [Cr(NH₂OH)₂(H₂O)₄]³⁺ + H₂O", "what": "Binding of NH₂OH, to give Cr(III) with 2 × hydroxylamine, at a net charge of +3", "ligand": {"name": "hydroxylamine", "as_a_neutral_molecule": "NH₂OH", "SMILES_without_its_movable_protons,_and_with_its_donors_numbered": "[NH2:1][O-:2]"}, "about": "An equilibrium in water at 25 °C and infinite dilution, of the sort that decides what wet etches, cleans and polishes dissolve and keep in solution. A complex here has one central atom, and is given in its lowest form found, with whatever number of bound waters that has. Ions and ligands are crossed to fill series, so many of these species would really precipitate, polymerise or react further, or form too slowly to be seen, and none of that is considered.", "series": ["Binding of NH₂OH, to give M(III) with 2 × hydroxylamine, at a net charge of +3", "Binding of L, with a charge of 0, to give Cr(III) with 2 × L, at a net charge of +3", "Binding of NH₂OH, to give Cr(III) with n × hydroxylamine, at a net charge of +3"], "method": {"solvent": "There are two models of the water, both inside a continuum. The fuller one gives each solute 12 explicit outer waters, beyond any that are bound to its centre. The other has no outer waters. The continuum has no hydrogen bonds, and hydrates small or highly charged ions too weakly, so without outer waters a reaction that neutralises charge is often too favourable by many powers of ten.", "structures": "The learned potential OrbMol-v2, with a cheap continuum and corrections from DFT, searched the number of bound waters, the donors, the protons' places, the shape and the conformation. The lowest forms were then relaxed in B3LYP-D4 by PySCF, in C-PCM water with SMD's radii, with def2-SVP on H to F, def2-TZVP on heavier atoms (less the main groups' f functions), and diffuse functions on N, chalcogens and halogens. They were ranked by their free energy in ωB97M-V, the main method, less 8 kJ/mol for each bound water, which is our estimate of its gain from outer waters. The lowest was given outer waters, as were any close second and any likely form with one or two more bound waters, which may last only among outer ones. The lowest of those was then taken, by that method and the potential's vibrations, or by DFT's own where those were in doubt. It's used in every method. The model with no outer waters uses the form from which that cluster was begun, which needn't be its own lowest. Except under its clusters, a species is described below as it is with no outer waters.", "outer_waters": "The learned potential searched about 250 arrangements of the outer waters on that form, and B3LYP-D4 relaxed the whole of the likeliest cluster in which the solute keeps its protons and ligands. Its vibrations are from one-sided differences of DFT's forces, less the potential's estimate of their anharmonic error. A solute X has the chemical potential of X(H₂O)₁₂, less that of (H₂O)₁₂ at a twelfth of the liquid's concentration. One minimum so stands for the liquid's many arrangements. Bound waters may come off as it relaxes, which leaves more than 12 outer ones, and those further ones are subtracted at water's own chemical potential. The solute's conformation isn't searched again among the waters, so it may keep an inner hydrogen bond that they would really open. A free ligand, or an ion with only water's ligands, usually has the mean of two or three independent searches. Any CCSD(T) value with outer waters is ωB97M-V's, plus what CCSD(T) changes in the reaction without them, in which each proton is for this counted as H₃O⁺ less H₂O. There is none if a species has another form among the waters.", "free_energies": "All methods share the terms for nuclear motion: a rigid rotor with B3LYP-D4's unscaled harmonic vibrations, from differences of its forces, with Grimme's free-rotor entropy for modes under about 100 cm⁻¹. Small imaginary wavenumbers, which waters' nearly free turns often give, count as real. The terms include the spin's multiplicity and the symmetry number, which for a complex and its clusters is that of its donors on the nearest ideal polyhedron, halved if it's chiral and its ligand isn't. A linear complex has the whole molecule's, if that is larger. Other forms, conformers and orbital degeneracy aren't counted. Solutes are at 1 mol/L, and water is the pure liquid.", "energies": "Final energies are single points by PySCF, in the def2-TZVPD basis with density fitting, in SMD's continuum of water at 25 °C, with SMD18's radii for Br and I and at least 2 Å for each metal. Elements past Kr have def2's scalar-relativistic core potentials, and there is no other relativity, no spin–orbit coupling and no counterpoise correction. The second continuum is C-PCM, with 1.2 times the van der Waals radii (1.32 Å for H, and at least 2.4 Å for metals) and no surface tensions. The values in a vacuum are on the same structures. There most ions with two or more negative charges don't bind their last electrons, which only the basis holds in. Open shells are unrestricted. Several fillings of the centre's open shell were tried where its levels lie close.", "water": "With outer waters, a water molecule's chemical potential is the step from (H₂O)₁₂ to (H₂O)₁₃, by the means of about 16 searches of each. Without them, it's that of one molecule in the continuum, at 55.34 mol/L.", "properties": "Charges, spins and Wiberg's bond orders are of ωB97M-V's orbitals in SMD, in intrinsic atomic orbitals that are built on the free atoms' Hartree–Fock orbitals. The frontier levels are that calculation's too, where the lowest empty one is often a diffuse state, and the dipole is about the centre of mass.", "tests": "Of 464 species that were searched again with twice the starts, 13 came out over 14 kJ/mol lower with outer waters, which is 2.5 powers of ten in a constant, and 13 as much higher. The largest fall was 25 kJ/mol. Of 925 searches of outer waters on ions that had several, 1 ended over 25 kJ/mol above their middle one, or the lower of two. Such a stray is left out, but wouldn't be noticed in a complex with a ligand, which nearly always has only one. In 189 reactions with no outer waters, ωB97M-V/def2-QZVPPD was 2.9 kJ/mol from the main method on average (4.2% of their free energies' mean size). In 189 reactions with no outer waters, ωB97M-V by Psi4 was 0.9 kJ/mol from the main method on average (1.3% of their free energies' mean size).", "runs": "The runs below include those on rival forms, whose warnings needn't apply to the forms that are used."}, "results": [{"model": "with 12 outer waters", "equation": "[Cr(NH₂OH)(H₂O)₅]³⁺ + NH₂OH ⇌ [Cr(NH₂OH)₂(H₂O)₄]³⁺ + H₂O", "known_error": "Against 553 binding constants that were measured, or follow from measured constants, ωB97M-V's values with 12 outer waters were 2.5 powers of ten off on average (50% of their mean size), with a mean error of +1.8. The other methods' average misses were: PBE0-D3(BJ) 3.3, r²SCAN-D4 2.9, CCSD(T) 2.5 (on 131). Between like-charged cases that differ only in the ion or the ligand, the 2741 changes were off by 67% of their measured mean size, and 92% of the 1754 of a power of ten or more had the right sign. Within one oxidation state, the 2708 changes were off by 67% of their measured mean size, and 92% of the 1736 of a power of ten or more had the right sign. The check of ωB97M-V, whose marks were 2 powers of ten, 50% and 85%, was missed. For the 270 with a ligand that we class, like this one, as binding by one donor, the mean error was +0.3, with a standard deviation of 1.9. For the 16 with this ion, the mean error was +0.8, with a standard deviation of 3.0. Too few have this case's charges or this ligand to give an error for those.", "scatter": "Independent searches of one solute's outer waters scatter by about 6 kJ/mol, which here is a standard deviation of about 1.5 in the value.", "log₁₀ K of binding": {"ωB97M-V": 4.1, "PBE0-D3(BJ)": 5.7, "r²SCAN-D4": 5.4}, "agreement": "The 3 methods agree in sign, and span 1.6, or 39% of ωB97M-V's value. They share the structures and the model of the water, whose errors aren't in that spread."}, {"model": "with no outer waters", "equation": "[Cr(NH₂OH)(H₂O)₅]³⁺ + NH₂OH ⇌ [Cr(NH₂OH)₂(H₂O)₄]³⁺ + H₂O", "known_error": "Against 553 binding constants that were measured, or follow from measured constants, ωB97M-V's values with no outer waters were 9.3 powers of ten off on average (185% of their mean size), with a mean error of +9.3. The other methods' average misses were: PBE0-D3(BJ) 10.0, r²SCAN-D4 10.1, LC-ωPBE-D3(BJ) 10.4, CCSD(T) 9.1 (on 188). Between like-charged cases that differ only in the ion or the ligand, the 2741 changes were off by 121% of their measured mean size, and 93% of the 1754 of a power of ten or more had the right sign. Within one oxidation state, the 2708 changes were off by 120% of their measured mean size, and 93% of the 1736 of a power of ten or more had the right sign. The check of ωB97M-V, whose marks were 2 powers of ten, 50% and 85%, was missed. For the 270 with a ligand that we class, like this one, as binding by one donor, the mean error was +6.9, with a standard deviation of 5.1. For the 16 with this ion, the mean error was +14.1, with a standard deviation of 9.2. Too few have this case's charges or this ligand to give an error for those.", "log₁₀ K of binding": {"ωB97M-V": 6.7, "PBE0-D3(BJ)": 7.8, "r²SCAN-D4": 8.3, "LC-ωPBE-D3(BJ)": 7.6}, "agreement": "The 4 methods agree in sign, and span 1.6, or 24% of ωB97M-V's value. They share the structures and the model of the water, whose errors aren't in that spread.", "in_another_continuum": {"ωB97M-V in C-PCM": 8.3}}], "free_energy's_parts_kJ_per_mol": {"ωB97M-V energy in a vacuum": -139.5, "ωB97M-V SMD solvation": 83.0, "B3LYP-D4 nuclear motion, with spin and symmetry": 18.1, "total with no outer waters": -38.4, "ωB97M-V change to the model with outer waters": 14.8, "total with 12 outer waters": -23.5}, "species": [{"species": "[Cr(NH₂OH)(H₂O)₅]³⁺", "spin": "quartet", "spins_tried": ["quartet"], "ωB97M-V_⟨S²⟩": 3.765, "coordination_number": 6, "shape": "octahedral", "opposite_each_other": ["H₂O and H₂O", "H₂O and H₂O", "H₂O and O on N of NH₂OH"], "bonds_to_the_centre": [{"donor": "O on N of NH₂OH", "B3LYP-D4_lengths_Å": [1.909], "ωB97M-V_bond_orders": [0.57]}, {"donor": "H₂O", "B3LYP-D4_lengths_Å": [2.002, 2.004, 2.008, 2.009, 2.032], "ωB97M-V_bond_orders": [0.35, 0.35, 0.34, 0.35, 0.3]}], "ωB97M-V_charges_e": {"Cr": 1.59, "NH₂OH": 0.35, "H₂O, on average": 0.21}, "ωB97M-V_spin_on_the_centre": 2.92, "the_ligands'_movable_protons_are_on": {"amine N": 1}, "most_positive_proton": {"on": "O", "ωB97M-V_charge_e": 0.458, "B3LYP-D4_bond_length_Å": 0.975}, "ωB97M-V_levels_eV": {"highest filled": -11.084, "lowest empty": -0.303}, "ωB97M-V_dipole_D": 8.21, "ωB97M-V_SMD_solvation_energy_kJ_per_mol": -1908.6, "B3LYP-D4_zero_point_energy_kJ_per_mol": 449.8, "symmetry_number": 4, "searched": {"relaxations by the learned potential": 528, "constitutions ranked by DFT": 29, "forms that DFT began to relax": 6}, "its_clusters_with_outer_waters": [{"hydrogen_bonds_given_to_the_outer_waters": 12, "hydrogen_bonds_taken_from_them": 2, "ωB97M-V_charge_on_them_e": 0.87, "B3LYP-D4_bonds_to_the_centre_Å": {"O on N of NH₂OH": [1.943], "H₂O": [1.99, 2.008, 2.01, 2.016, 2.018]}, "ωB97M-V_chemical_potential_less_that_with_no_outer_waters_kJ_per_mol": -89.6}]}, {"species": "NH₂OH", "spin": "singlet", "the_ligands'_movable_protons_are_on": {"O on N": 1}, "most_positive_proton": {"on": "O", "ωB97M-V_charge_e": 0.421, "B3LYP-D4_bond_length_Å": 0.969}, "ωB97M-V_most_negative_donor's_charge_e": -0.55, "ωB97M-V_levels_eV": {"highest filled": -10.035, "lowest empty": 1.509}, "ωB97M-V_dipole_D": 0.78, "ωB97M-V_SMD_solvation_energy_kJ_per_mol": -21.9, "B3LYP-D4_zero_point_energy_kJ_per_mol": 104.1, "symmetry_number": 1, "searched": {"relaxations by the learned potential": 132, "constitutions ranked by DFT": 2, "forms that DFT began to relax": 3}, "its_clusters_with_outer_waters": [{"hydrogen_bonds_given_to_the_outer_waters": 2, "hydrogen_bonds_taken_from_them": 2, "ωB97M-V_charge_on_them_e": -0.06, "ωB97M-V_chemical_potential_less_that_with_no_outer_waters_kJ_per_mol": 6.5}, {"hydrogen_bonds_given_to_the_outer_waters": 2, "hydrogen_bonds_taken_from_them": 2, "ωB97M-V_charge_on_them_e": -0.05, "ωB97M-V_chemical_potential_less_that_with_no_outer_waters_kJ_per_mol": 9.8}, {"hydrogen_bonds_given_to_the_outer_waters": 1, "hydrogen_bonds_taken_from_them": 2, "ωB97M-V_charge_on_them_e": -0.06, "ωB97M-V_chemical_potential_less_that_with_no_outer_waters_kJ_per_mol": 15.2}]}, {"species": "[Cr(NH₂OH)₂(H₂O)₄]³⁺", "spin": "quartet", "spins_tried": ["quartet"], "ωB97M-V_⟨S²⟩": 3.768, "coordination_number": 6, "shape": "octahedral", "opposite_each_other": ["H₂O and H₂O", "H₂O and O on N of NH₂OH", "H₂O and O on N of NH₂OH"], "bonds_to_the_centre": [{"donor": "O on N of NH₂OH", "B3LYP-D4_lengths_Å": [1.919, 1.931], "ωB97M-V_bond_orders": [0.55, 0.51]}, {"donor": "H₂O", "B3LYP-D4_lengths_Å": [2.02, 2.021, 2.04, 2.044], "ωB97M-V_bond_orders": [0.33, 0.33, 0.3, 0.29]}], "ωB97M-V_charges_e": {"Cr": 1.54, "NH₂OH, on average": 0.34, "H₂O, on average": 0.2}, "ωB97M-V_spin_on_the_centre": 2.92, "the_ligands'_movable_protons_are_on": {"amine N": 2}, "most_positive_proton": {"on": "O", "ωB97M-V_charge_e": 0.452, "B3LYP-D4_bond_length_Å": 0.974}, "ωB97M-V_levels_eV": {"highest filled": -10.834, "lowest empty": 0.025}, "ωB97M-V_dipole_D": 5.87, "ωB97M-V_SMD_solvation_energy_kJ_per_mol": -1816.6, "B3LYP-D4_zero_point_energy_kJ_per_mol": 499.8, "symmetry_number": 2, "searched": {"relaxations by the learned potential": 220, "constitutions ranked by DFT": 22, "forms that DFT began to relax": 8}, "B3LYP-D4_harmonic_wavenumbers_cm⁻¹": "29 49 70 93 119 132 140 148 157 166 185 189 197 200 213 224 247 303 315 377 382 410 438 448 453 486 486 503 516 692 705 725 744 1075 1087 1191 1193 1206 1216 1510 1532 1558 1570 1584 1586 1587 1590 1592 1600 3257 3340 3399 3415 3449 3455 3711 3716 3719 3722 3785 3792 3793 3795", "B3LYP-D4_atoms_Å": "Cr 0.000 0.000 0.000; N 0.891 -2.597 -0.745; O 1.269 -1.264 -0.689; H 1.313 -3.041 -1.575; H 1.207 -3.109 0.095; N -2.500 -0.885 -1.096; O -1.438 -1.256 -0.290; H -2.175 -0.525 -2.010; H -3.099 -1.708 -1.263; O 0.126 -0.778 1.860; O -0.249 0.753 -1.858; O -1.317 1.429 0.633; O 1.576 1.219 0.438; H -0.145 -2.674 -0.810; H -3.074 -0.152 -0.646; H 0.733 -0.340 2.484; H -0.705 -0.941 2.340; H 0.427 0.507 -2.515; H -0.407 1.709 -1.959; H -1.472 1.492 1.591; H -1.210 2.341 0.310; H 2.408 1.068 -0.043; H 1.421 2.179 0.429", "its_clusters_with_outer_waters": [{"hydrogen_bonds_given_to_the_outer_waters": 10, "hydrogen_bonds_taken_from_them": 2, "ωB97M-V_charge_on_them_e": 0.7, "B3LYP-D4_bonds_to_the_centre_Å": {"O on N of NH₂OH": [1.953, 1.958], "H₂O": [2.001, 2.014, 2.021, 2.033]}, "ωB97M-V_chemical_potential_less_that_with_no_outer_waters_kJ_per_mol": -73.3}], "the_first_cluster's_B3LYP-D4_atoms_Å": "Cr 0.000 0.000 0.000; N 1.551 -1.695 -1.767; O 1.616 -0.901 -0.627; H 2.339 -1.475 -2.393; H 1.566 -2.711 -1.500; N -1.948 -0.309 -2.143; O -1.020 -0.982 -1.352; H -2.171 -0.917 -2.972; H -2.811 -0.145 -1.579; O -0.393 -1.405 1.369; O 0.290 1.459 -1.358; O -1.582 1.019 0.737; O 1.149 0.942 1.388; H 0.655 -1.516 -2.258; H -1.562 0.589 -2.470; H 0.317 -2.098 1.538; H -1.269 -1.871 1.312; H 1.252 1.719 -1.504; H -0.248 2.278 -1.220; H -2.469 0.577 0.571; H -1.659 1.937 0.367; H 2.112 1.140 1.190; H 0.765 1.748 1.768; O -1.523 -3.652 -1.132; H -1.352 -2.690 -1.294; H -1.985 -3.972 -1.922; O 3.715 1.253 0.834; H 4.266 1.773 1.439; H 3.953 0.304 0.974; O -1.604 3.264 -0.719; H -1.594 4.190 -0.435; H -2.453 3.117 -1.210; O -2.778 -2.644 1.068; H -3.123 -3.229 1.760; H -2.499 -3.223 0.319; O 1.479 -3.219 1.794; H 1.417 -3.709 0.941; H 2.316 -2.715 1.719; O -3.943 2.559 -1.906; H -3.883 2.296 -2.838; H -4.220 1.752 -1.441; O -6.262 0.617 0.572; H -6.259 1.511 0.952; H -6.830 0.688 -0.212; O 1.111 -4.257 -0.743; H 0.137 -4.214 -0.913; H 1.415 -5.109 -1.091; O 2.838 1.983 -1.694; H 3.257 1.783 -0.824; H 3.068 2.904 -1.886; O -2.437 -2.141 -4.169; H -2.948 -1.836 -4.935; H -1.608 -2.480 -4.545; O -3.742 -0.283 0.022; H -3.605 -1.168 0.430; H -4.659 0.016 0.235; O 3.660 -1.471 1.025; H 4.343 -1.985 0.568; H 2.947 -1.319 0.352"}], "run_times": ["a search by a learned potential (OrbMol-v2, with a cheap continuum), with single points by B3LYP-D4 in C-PCM water in PySCF, 3 runs (3 to 24 atoms): 18 to 347 s each on 8 vCPUs (AMD EPYC).", "relaxation of the likeliest forms by B3LYP-D4 in C-PCM water, in PySCF, 2 runs (21 to 23 atoms): 389 to 929 s each on 8 vCPUs (AMD EPYC, Intel Xeon).", "a search by a learned potential (OrbMol-v2, with a cheap continuum), with single points and forces by B3LYP-D4 in C-PCM water in PySCF, 2 runs (24 atoms): 343 to 538 s each on 8 vCPUs (AMD EPYC, Intel Xeon).", "relaxation of the likeliest forms by B3LYP-D4 in C-PCM water, in PySCF, 2 runs (3 to 5 atoms): 17 to 33 s each on 4 vCPUs (AMD EPYC).", "vibrations by B3LYP-D4 in C-PCM water, in PySCF, 2 runs (3 to 5 atoms): 5 to 11 s each on 4 vCPUs (AMD EPYC).", "def2-TZVPD single points in PySCF, in four functionals in SMD water, and in ωB97M-V also in C-PCM and a vacuum, 9 runs (3 to 23 atoms): 11 to 919 s each on 4 vCPUs (AMD EPYC, Intel Xeon).", "vibrations by B3LYP-D4 in C-PCM water, in PySCF, 2 runs (21 to 23 atoms): 537 to 543 s each on 16 vCPUs (AMD EPYC).", "a search of outer waters by a learned potential (OrbMol-v2, with a cheap continuum), 5 runs (41 to 59 atoms): 557 to 1,073 s each on 32 vCPUs (AMD EPYC).", "relaxation with outer waters by B3LYP-D4 in C-PCM water, in PySCF, 4 runs (41 to 57 atoms): 406 to 1,274 s each on 16 vCPUs (AMD EPYC).", "vibrations with outer waters by B3LYP-D4 in C-PCM water, in PySCF, 11 runs (41 to 59 atoms): 809 to 3,381 s each on 32 vCPUs (AMD EPYC, Intel Xeon).", "def2-TZVPD single points in PySCF, in three functionals in SMD water, 2 runs (57 to 59 atoms): 1,071 to 1,315 s each on 32 vCPUs (AMD EPYC).", "def2-TZVPD single points in PySCF, in three functionals in SMD water, 3 runs (41 atoms): 702 to 901 s each on 8 vCPUs (AMD EPYC, Intel Xeon).", "a search by a learned potential (OrbMol-v2, with a cheap continuum), with single points and forces by B3LYP-D4 in C-PCM water in PySCF (26 atoms): 587 s on 16 vCPUs (Intel Xeon).", "relaxation with outer waters by B3LYP-D4 in C-PCM water, in PySCF (59 atoms): 1,555 s on 32 vCPUs (Intel Xeon)."]}